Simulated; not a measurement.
{"formula": "CaPtCu", "space_group": "Imma", "property": "plasma frequency and Fermi velocity", "method": {"name": "r²SCAN", "program": "The DFT code and BoltzTraP2 26.3.1", "known_error": "In our tests on 28 metals, its plasma frequencies missed the measured ones by 13% in the median and were mostly too high, most of all in the magnets Fe and FeSn, at 1.7 and 2.6 times the measured."}, "notes": ["BoltzTraP2 interpolated the bands from 320 irreducible k-points. The sums over the Fermi surface are at 300 K, without spin–orbit coupling. The plasma frequency is Drude's, unscreened. All electrons are taken to have one mean free path λ, which isn't calculated. Correlations that make electrons heavier are left out."], "structure": {"cell": {"a": 5.079, "b": 5.573, "c": 7.404}, "sites": [["Ca", "4e", 0, 0.25, 0.6244], ["Pt", "4a", 0, 0, 0], ["Cu", "4c", 0.25, 0.25, 0.25]], "relaxed_in": "r²SCAN", "starting_structure": "a calculated one from the Alexandria database"}, "values": {"plasma_frequency_eV": 4.04, "rms_fermi_velocity_1e5_m_per_s": 6.43, "resistivity_times_mean_free_path_1e-16_ohm_m2": 20.1, "lowest_plasma_frequency_eV": 3.78, "highest_plasma_frequency_eV": 4.25, "resistivity_times_mean_free_path_along_best_axis_1e-16_ohm_m2": 18.9, "resistivity_times_mean_free_path_along_worst_axis_1e-16_ohm_m2": 22.0}, "ground_state": {"method": "r²SCAN", "program": "dft", "energy_above_hull_meV_per_atom": 0, "magnetic_order": "none"}, "notes_on_the_results": {"notes": ["The plasma frequency is 4.25 eV along c, 4.10 along a and 3.78 along b, with a root mean square of 4.04. On their own k-mesh, these sums have 0.26 states per eV and atom at the Fermi level.", "The resistivity times λ is 18.9 × 10⁻¹⁶ Ω m² along c, 19.7 along a and 22.0 along b, with a harmonic mean of 20.1."]}, "run_times": {"this_property": ["r²SCAN single point with band energies (6 atoms, 8×8×8 k-mesh, bands at 125 k-points): 18 s on 4 vCPUs (AMD EPYC).", "r²SCAN single point with band energies, 2 runs (6 atoms, 8×8×8 k-mesh, bands at 320 k-points): 12 s each on 16 vCPUs (AMD EPYC).", "BoltzTraP2, band interpolation and Boltzmann transport, 2 runs (6 atoms, 5 bands): 9 s (320 irreducible k-points) and 10 s (125 irreducible k-points) on 4 vCPUs (AMD EPYC).", "Together these used 8.9 vCPU-minutes."]}}